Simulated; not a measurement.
{"material": "amorphous SiO₂/largely crystalline HfO₂ with an oxide layer of 50% Sc and 50% V", "family": "dipole layers between amorphous silica and largely crystalline hafnia", "design": {"dopant": "Sc", "codopant": "V", "share": 50}, "added_cations_1e14_per_cm2": {"Sc": 3.63, "V": 3.63}, "method": "Learned potentials made this structure. NEP89 quenched the two films, and PET-MAD relaxed them, and then, with every mass set to 25 u, melted the middle of the stack at 5000 K, held it at 3200 K for 4.5 ps, cooled it to 1400 K in 9 ps and then to 100 K, and relaxed it. r²SCAN at 500 eV (PAW, Γ point, dipole correction) then relaxed it for up to 12 steps, towards 0.12 eV/Å. Atoms tagged 0 stayed where the potentials put them, and those tagged 2 moved as one body. The undoped stacks' and crystalline oxides' values were calculated beforehand in the DFT code, with the same PAW files. A threshold shift is the vacuum step of a blank, which is the same stack with a layer of HfO₂, less this stack's.", "check_against_measurements": "This method missed its check: for six elements, differences between mean shifts were 0.32 V off, where 0.25 was allowed and predicting no change gives 0.44. That supports a large change's direction, and not its size. The other quantities are unchecked. Measured with Sc alone, in other stacks: −0.05 V for a whole film of its oxide, with fixed charge taken out (Adachi et al., ECS Transactions 11(4), 157, 2007). No measured shift was compared for V.", "limits": "There is no silicon channel, gate metal or fixed charge, and the layer was put at the interface by hand. The potentials have no explicit long-range electrostatics. PET-MAD's energies favour large dipoles more than r²SCAN's do, so it probably exaggerates differences between layers. The slab's free faces can set its gap. The melt's height is fixed by an assumed volume for each oxide, which the added thickness mostly repeats.", "note": "This is one small glass. Its step scatters from glass to glass by 0.6 to 1.2 V, depending on the layer, so only the mean of many is a prediction. A state's shares are as the DFT code divides it among the atoms, and another division would give other shares.", "zero_of_the_shifts": "The blank only adds HfO₂ to HfO₂, which should shift nothing, yet its vacuum step lies 0.26 ± 0.05 V from that of the stack with no layer, for an unknown cause. So the zero of these shifts is unsure by about that much, and those from the blank were mostly more negative than the measured ones. This layer's mean shift is negative from the blank and positive from the stack with no layer, so the calculation doesn't show which way it moves a threshold.", "threshold_shift_of_all_cells_V": {"mean": -0.174, "standard_error": 0.071, "cells": 126, "mean_from_the_stack_with_no_layer": 0.092}, "r2SCAN": {"vacuum_step_hafnia_less_silica_eV": 0.262, "slab_gap_eV": 1.237, "highest_filled_state_shares": {"Si": 0.0, "O": 0.95, "Hf": 0.05, "V": 0.0, "Sc": 0.0}, "lowest_empty_state_shares": {"Si": 0.02, "O": 0.25, "Hf": 0.0, "V": 0.72, "Sc": 0.01}, "threshold_shift_V": -0.659, "largest_force_left_eV_per_angstrom": 0.094, "dopants": {"Sc": {"effective_coordination_number": 5.29, "oxygen_bond_angstrom": 2.106, "share_of_its_oxygens_on_Si": 0.4, "share_of_its_oxygens_on_Hf": 0.6}, "V": {"effective_coordination_number": 4.07, "oxygen_bond_angstrom": 1.74, "share_of_its_oxygens_on_Si": 0.29, "share_of_its_oxygens_on_Hf": 0.36}}, "Si_O_Si_bridges": 41, "oxygens_on_one_Si": 14, "O_O_bonds": 0}, "structure_from_the_learned_potentials": {"cell_angstrom": [10.5, 10.5, 30.0], "elements": "Si O O Si Si Si Si O O Si Si O Si O O O O O O Si O O Si O O O O Si O Si O Si O O O O O O Si O O O Si O Si O Si Si O Si O Si Si O O Si O O O O O O O Si O Si O O O O O O O O O O Hf O O O O O O Hf Hf O Hf Hf Hf Hf O Hf O O Hf Hf Hf O O O O O O Hf Hf O O O O O O O Hf O O Hf O O O O O Hf O Hf O O O O O O O Hf O Hf O Hf Hf O O O Hf O Hf Hf O O O V O Sc O O V O O O Sc V O O O O Sc V O O O Sc", "tags": "111001111100101010001101100110101000101010111000011100101001101101110101111211211211111112111211211121221121112122111221211122121221121121112211111111111111111111111111", "positions_angstrom": [[9.881, 9.566, 14.342], [3.911, 4.561, 10.519], [3.008, 7.294, 10.618], [3.596, 3.694, 6.501], [5.059, 10.08, 8.32], [8.862, 2.924, 11.663], [3.081, 5.76, 11.255], [5.93, 8.436, 11.344], [9.814, 3.928, 15.476], [1.894, 8.341, 11.236], [6.963, 6.134, 8.088], [6.933, 4.547, 8.378], [9.336, 10.317, 11.088], [4.485, 0.013, 5.11], [7.736, 3.54, 10.697], [4.47, 0.942, 7.624], [2.0, 8.05, 12.916], [0.477, 1.61, 7.768], [4.698, 9.013, 7.173], [1.615, 8.083, 6.959], [2.454, 2.179, 13.116], [10.199, 5.691, 9.262], [4.222, 6.594, 6.453], [8.907, 1.3, 11.599], [10.221, 3.567, 11.069], [10.227, 4.294, 7.11], [6.672, 10.283, 8.487], [5.404, 9.502, 12.398], [4.406, 0.78, 14.458], [5.058, 1.201, 6.107], [8.518, 3.389, 13.171], [3.952, 9.093, 5.709], [10.156, 0.053, 9.683], [4.401, 7.62, 5.173], [2.312, 8.982, 5.75], [0.42, 6.954, 6.887], [4.514, 6.464, 15.153], [8.428, 6.353, 7.385], [4.125, 3.216, 9.578], [5.656, 6.439, 7.196], [0.398, 7.915, 10.949], [4.059, 3.789, 8.048], [3.473, 0.352, 10.65], [3.267, 1.885, 10.126], [7.093, 3.218, 9.268], [4.502, 2.638, 5.656], [7.608, 0.792, 7.588], [0.862, 3.185, 7.585], [8.03, 2.126, 8.46], [7.366, 7.916, 10.757], [9.783, 9.618, 12.657], [0.542, 4.595, 10.14], [9.959, 5.845, 7.626], [2.048, 3.235, 6.484], [8.166, 9.33, 10.605], [10.395, 0.1, 8.021], [6.976, 7.111, 9.397], [1.39, 3.783, 9.011], [3.802, 5.15, 5.852], [4.183, 9.845, 9.598], [4.528, 0.248, 11.873], [8.996, 0.065, 7.159], [9.547, 5.762, 13.906], [5.943, 0.268, 14.775], [0.916, 9.347, 7.76], [8.706, 4.44, 14.386], [5.637, 2.635, 9.662], [4.483, 8.564, 13.407], [6.688, 1.162, 6.272], [1.518, 5.291, 11.23], [2.917, 7.122, 7.368], [8.19, 7.03, 11.8], [3.596, 0.073, 20.78], [0.031, 8.055, 14.712], [0.86, 7.312, 17.446], [6.807, 0.309, 24.89], [7.224, 5.572, 17.125], [7.395, 4.801, 15.28], [8.737, 6.085, 23.25], [5.075, 8.932, 19.005], [5.846, 5.812, 18.766], [10.001, 4.045, 22.508], [2.17, 9.941, 11.036], [7.749, 8.705, 16.785], [1.188, 9.114, 16.454], [2.044, 5.788, 15.006], [9.94, 0.662, 18.961], [5.135, 7.073, 20.211], [0.329, 2.482, 21.493], [5.335, 5.885, 23.759], [8.671, 4.638, 18.266], [5.666, 2.333, 21.854], [8.846, 6.854, 16.788], [3.648, 9.476, 23.718], [6.838, 9.946, 19.93], [10.423, 5.989, 21.917], [7.674, 7.663, 22.544], [4.42, 1.223, 17.433], [9.96, 9.459, 17.694], [2.417, 10.082, 17.797], [6.719, 4.886, 24.733], [3.622, 5.346, 20.053], [0.439, 7.586, 23.014], [5.567, 9.928, 23.699], [2.785, 9.167, 19.677], [7.365, 10.304, 17.962], [7.481, 2.752, 22.8], [6.043, 6.242, 21.904], [6.345, 3.907, 20.5], [3.453, 7.844, 21.214], [2.059, 2.548, 22.634], [6.391, 8.448, 21.139], [2.811, 0.62, 22.462], [6.133, 7.956, 23.87], [4.11, 2.752, 20.605], [9.782, 7.745, 19.021], [0.806, 1.657, 17.82], [6.453, 0.341, 22.082], [4.693, 4.172, 22.736], [8.858, 10.043, 20.292], [3.581, 6.616, 24.262], [2.948, 4.114, 21.702], [9.336, 2.341, 20.152], [6.472, 1.446, 17.297], [8.616, 9.342, 23.161], [9.96, 0.877, 22.605], [0.26, 6.093, 19.814], [8.972, 2.472, 24.839], [7.825, 8.052, 18.822], [1.908, 5.711, 22.227], [4.528, 1.362, 23.286], [7.791, 3.222, 19.372], [6.304, 3.473, 17.731], [8.249, 1.001, 23.72], [9.191, 7.563, 21.096], [10.25, 9.453, 21.869], [8.374, 4.128, 23.935], [4.131, 3.726, 14.689], [1.376, 3.804, 20.356], [6.476, 1.493, 19.654], [2.531, 7.744, 23.017], [1.526, 9.675, 22.766], [4.777, 3.98, 19.075], [1.904, 5.73, 18.725], [6.278, 7.343, 16.684], [3.218, 7.413, 18.539], [3.598, 6.039, 12.78], [3.306, 7.475, 13.927], [2.95, 3.006, 18.368], [9.926, 7.279, 12.59], [2.34, 2.097, 15.871], [0.479, 10.465, 15.111], [2.711, 1.618, 17.52], [6.747, 1.533, 15.351], [2.898, 8.353, 15.543], [0.861, 0.713, 20.457], [10.14, 3.292, 17.266], [3.348, 2.162, 14.417], [8.574, 1.972, 17.788], [5.809, 9.718, 16.022], [3.665, 5.022, 17.236], [8.458, 9.545, 15.084], [0.066, 6.071, 15.82], [3.532, 5.16, 15.544], [6.5, 10.148, 13.384], [0.924, 4.778, 17.32], [0.846, 8.698, 20.064], [4.536, 8.265, 17.036]]}, "structure_after_r2SCAN": {"cell_angstrom": [10.5, 10.5, 30.0], "elements": "Si O O Si Si Si Si O O Si Si O Si O O O O O O Si O O Si O O O O Si O Si O Si O O O O O O Si O O O Si O Si O Si Si O Si O Si Si O O Si O O O O O O O Si O Si O O O O O O O O O O Hf O O O O O O Hf Hf O Hf Hf Hf Hf O Hf O O Hf Hf Hf O O O O O O Hf Hf O O O O O O O Hf O O Hf O O O O O Hf O Hf O O O O O O O Hf O Hf O Hf Hf O O O Hf O Hf Hf O O O V O Sc O O V O O O Sc V O O O O Sc V O O O Sc", "tags": "111001111100101010001101100110101000101010111000011100101001101101110101111211211211111112111211211121221121112122111221211122121221121121112211111111111111111111111111", "positions_angstrom": [[10.015, 9.656, 14.215], [3.928, 4.593, 10.476], [3.034, 7.333, 10.501], [3.596, 3.694, 6.501], [5.059, 10.08, 8.32], [8.912, 2.941, 11.638], [3.116, 5.818, 11.179], [5.966, 8.455, 11.233], [9.947, 4.064, 15.414], [1.925, 8.382, 11.123], [6.963, 6.134, 8.088], [6.933, 4.547, 8.378], [9.372, 10.348, 11.047], [4.485, 0.013, 5.11], [7.776, 3.561, 10.685], [4.47, 0.942, 7.624], [1.924, 7.967, 12.779], [0.477, 1.61, 7.768], [4.698, 9.013, 7.173], [1.615, 8.083, 6.959], [2.643, 2.314, 12.934], [10.197, 5.695, 9.258], [4.222, 6.594, 6.453], [8.93, 1.325, 11.563], [10.272, 3.581, 11.058], [10.227, 4.294, 7.11], [6.672, 10.283, 8.487], [5.462, 9.581, 12.232], [4.55, 0.872, 14.27], [5.058, 1.201, 6.107], [8.625, 3.42, 13.146], [3.952, 9.093, 5.709], [10.205, 0.091, 9.665], [4.401, 7.62, 5.173], [2.312, 8.982, 5.75], [0.42, 6.954, 6.887], [4.699, 6.688, 14.915], [8.428, 6.353, 7.385], [4.138, 3.234, 9.569], [5.656, 6.439, 7.196], [0.431, 8.014, 10.761], [4.059, 3.789, 8.048], [3.498, 0.406, 10.604], [3.25, 1.92, 10.062], [7.105, 3.225, 9.274], [4.502, 2.638, 5.656], [7.608, 0.792, 7.588], [0.862, 3.185, 7.585], [8.03, 2.126, 8.46], [7.428, 7.948, 10.71], [9.898, 9.667, 12.54], [0.566, 4.62, 10.13], [9.959, 5.845, 7.626], [2.048, 3.235, 6.484], [8.197, 9.378, 10.541], [10.395, 0.1, 8.021], [7.015, 7.115, 9.376], [1.39, 3.783, 9.011], [3.802, 5.15, 5.852], [4.109, 9.837, 9.543], [4.706, 0.394, 11.678], [8.996, 0.065, 7.159], [9.732, 5.814, 13.764], [6.056, 0.29, 14.61], [0.916, 9.347, 7.76], [8.858, 4.536, 14.289], [5.649, 2.65, 9.674], [4.362, 8.746, 13.135], [6.688, 1.162, 6.272], [1.546, 5.356, 11.191], [2.917, 7.122, 7.368], [8.279, 7.101, 11.757], [3.866, 0.186, 20.594], [0.114, 8.143, 14.59], [1.038, 7.447, 17.255], [7.05, 0.454, 24.689], [7.448, 5.665, 17.005], [7.538, 4.936, 15.136], [8.98, 6.23, 23.048], [5.255, 9.004, 18.818], [6.08, 5.934, 18.609], [10.244, 4.19, 22.307], [2.245, 9.99, 11.105], [7.887, 8.798, 16.612], [1.354, 9.273, 16.325], [2.261, 5.913, 14.849], [10.248, 0.772, 18.827], [5.378, 7.198, 20.045], [0.581, 2.639, 21.327], [5.578, 6.03, 23.558], [8.925, 4.735, 18.144], [5.905, 2.466, 21.664], [9.048, 6.969, 16.684], [3.891, 9.622, 23.516], [7.047, 10.071, 19.721], [10.664, 6.139, 21.73], [7.917, 7.808, 22.342], [4.67, 1.42, 17.295], [10.135, 9.61, 17.507], [2.665, 10.219, 17.584], [6.962, 5.032, 24.532], [3.877, 5.464, 19.86], [0.682, 7.731, 22.812], [5.81, 10.073, 23.498], [3.048, 9.304, 19.465], [7.432, 10.406, 17.721], [7.724, 2.897, 22.599], [6.293, 6.376, 21.705], [6.586, 4.046, 20.314], [3.675, 7.968, 21.004], [2.302, 2.693, 22.433], [6.622, 8.596, 20.954], [3.054, 0.765, 22.261], [6.376, 8.101, 23.668], [4.344, 2.879, 20.406], [9.994, 7.88, 18.814], [1.086, 1.776, 17.654], [6.696, 0.486, 21.881], [4.936, 4.317, 22.535], [9.071, 10.216, 20.095], [3.824, 6.762, 24.06], [3.201, 4.264, 21.517], [9.668, 2.503, 19.908], [6.726, 1.625, 17.091], [8.859, 9.488, 22.96], [10.203, 1.022, 22.404], [0.512, 6.267, 19.636], [9.215, 2.617, 24.638], [8.019, 8.224, 18.656], [2.151, 5.856, 22.026], [4.771, 1.508, 23.085], [8.035, 3.309, 19.232], [6.583, 3.628, 17.566], [8.492, 1.146, 23.519], [9.43, 7.712, 20.894], [10.494, 9.594, 21.682], [8.616, 4.273, 23.733], [4.388, 3.858, 14.439], [1.616, 3.978, 20.153], [6.73, 1.635, 19.485], [2.774, 7.889, 22.816], [1.769, 9.82, 22.564], [5.028, 4.099, 18.896], [2.128, 5.814, 18.583], [6.477, 7.386, 16.523], [3.384, 7.508, 18.328], [3.7, 6.117, 12.668], [3.325, 7.576, 13.78], [3.158, 3.234, 18.146], [10.062, 7.345, 12.479], [2.58, 2.269, 15.681], [0.646, 10.558, 14.923], [2.95, 1.811, 17.338], [6.898, 1.547, 15.149], [3.0, 8.44, 15.357], [1.159, 0.875, 20.306], [10.365, 3.43, 17.183], [3.568, 2.307, 14.218], [8.806, 2.042, 17.629], [5.887, 9.693, 15.789], [3.992, 5.171, 16.964], [8.59, 9.685, 14.941], [0.268, 6.189, 15.687], [3.802, 5.303, 15.296], [6.592, 10.138, 13.224], [1.167, 4.904, 17.141], [1.045, 8.911, 19.803], [4.7, 8.256, 16.82]]}, "run_times": ["melt and quench of 2 cells with the learned potential PET-MAD, 64 runs (168 atoms): 1,994 to 5,073 s each on 4 vCPUs (AMD EPYC, Intel Xeon).", "r²SCAN relaxation, 128 runs (168 atoms): 128 to 999 s each on 16 vCPUs (AMD EPYC, Intel Xeon).", "HSE06 single point, 4 runs (168 atoms): 721 to 1,553 s each on 16 vCPUs (AMD EPYC, Intel Xeon)."]}